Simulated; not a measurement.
{"formula": "CaBiO3", "space_group": "R3", "property": "dielectric response", "method": {"name": "r²SCAN perturbation theory, at 0 K", "program": "dft", "known_error": "In our tests of r²SCAN on salts of Pb or Bi, without spin–orbit coupling, the static permittivity was typically 17% from the measured one and up to 68% (12 crystals), and no electronic permittivity under 10 was compared with a measurement."}, "notes": ["r²SCAN can greatly overstate the polar distortion of a salt of Pb or Bi, and the frequencies and the static permittivity may then be well off.", "The indices and the reflectance, at normal incidence, hold well below the gap and above the vibrations, and the polarisability is by Clausius and Mossotti's relation. A single permittivity is a mean over directions, and the single index and the reflectance follow from the mean electronic permittivity. The principal indices are listed lowest first, and the birefringence is their spread.", "Tensors have x along a and y in the plane of a and b, and a Born tensor is that of the atom at its site's listed position, with a row for each direction of the field. An element's sites are numbered in the structure's order.", "The listed frequencies are harmonic, at Γ and transverse, with each degenerate set given once. Stability away from Γ wasn't calculated.", "The static permittivity is for a cell that keeps its shape, so it leaves out any part from a piezoelectric strain.", "The remaining notes are on the crystal's structure and ground state.", "The gap in r²SCAN is typically 20 to 30% too narrow, by our tests."], "caution": "Some of these results are doubtful; see the notes after them.", "values": {"static_permittivity": 21.8, "electronic_permittivity": 4.69, "ionic_permittivity": 17.1, "refractive_index": 2.17, "principal_refractive_indices": [2.009, 2.241, 2.241], "birefringence": 0.232, "reflectance_below_the_gap": 0.136, "electronic_polarisability_Å3_per_formula_unit": 9.79, "static_permittivity_tensor": [[26.5, 0, 0], [0, 26.5, 0], [0, 0, 12.4]], "electronic_permittivity_tensor": [[5.02, 0, 0], [0, 5.02, 0], [0, 0, 4.04]], "born_charges_e": [{"site": "Ca1", "mean": 2.64, "tensor": [[2.56, 0.24, 0], [-0.24, 2.56, 0], [0, 0, 2.82]]}, {"site": "Ca2", "mean": 2.52, "tensor": [[2.38, 0.01, 0], [-0.01, 2.38, 0], [0, 0, 2.79]]}, {"site": "Bi1", "mean": 4.38, "tensor": [[4.9, 0, 0], [0, 4.9, 0], [0, 0, 3.36]]}, {"site": "Bi2", "mean": 4.41, "tensor": [[5.24, -0.03, 0], [0.03, 5.24, 0], [0, 0, 2.73]]}, {"site": "O1", "mean": -2.33, "tensor": [[-2.91, 0.59, 0.23], [0.36, -2.01, 0.33], [0.15, 0.44, -2.07]]}, {"site": "O2", "mean": -2.32, "tensor": [[-3.02, -0.67, 0.14], [-0.29, -2.11, -0.35], [0.51, -0.38, -1.83]]}], "infrared_active_frequencies_cm-1": [102, 115, 189, 201, 216, 235, 241, 248, 273, 285, 298, 311, 366, 439, 462, 495, 511, 590], "permittivity_that_each_adds": [0.16, 6.8, 0.11, 0.74, 0.33, 1.13, 3.3, 0.13, 0.87, 0.22, 1.88, 0.52, 0.06, 0.16, 0.13, 0.15, 0.4, 0.0], "other_optical_frequencies_cm-1": [], "highest_polar_longitudinal_frequency_cm-1": 594}, "structure": {"cell": {"a": 5.853, "c": 15.031}, "sites": [["Ca", "3a", 0, 0, 0], ["Ca", "3a", 0, 0, 0.2766], ["Bi", "3a", 0, 0, 0.4905], ["Bi", "3a", 0, 0, 0.78], ["O", "9b", 0.0572, 0.7138, 0.5566], ["O", "9b", 0.0695, 0.3779, 0.0656]], "relaxed_in": "r²SCAN", "starting_structure": "a calculated one from the Open Quantum Materials Database"}, "ground_state": {"method": "r²SCAN", "program": "dft", "energy_above_hull_meV_per_atom": 12, "magnetic_order": "none"}, "notes_on_the_results": {"notes": ["The k-mesh may be coarse for the vibrations. It wasn't refined further, since a small error in their forces would change the static permittivity by under 4%.", "Of the 17.1 that the ions add to the mean permittivity, 6.80 comes from the vibration at 115 cm⁻¹ (kinetic energy 69% Bi, 21% O and 10% Ca), 3.30 from that at 241 cm⁻¹ (54% Ca and 42% O) and 1.88 from that at 298 cm⁻¹ (91% O). The lowest vibration that adds 0.1 or more is at 102 cm⁻¹ (95% Bi), and adds 0.16. The polar vibrations' mean frequency, weighted by what each adds and taken over inverse squares, is 158 cm⁻¹.", "The lowest optical vibration's kinetic energy is 95% Bi, and the highest one's 100% O.", "The remaining notes are on the crystal's structure and ground state.", "Another structure of this formula, one from OQMD in space group R3 too but with its atoms arranged differently, lies 12 meV per atom below the crystal."]}, "run_times": {"this_property": ["r²SCAN DFPT Γ-point phonons, permittivity and Born charges with their ground state (10 atoms, 100 k-points, further k-points of its own for the field's response): 25 s on 16 vCPUs (AMD EPYC)."]}}